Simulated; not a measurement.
{"formula": "TaWO5", "space_group": "C2/c", "property": "Bader charges", "method": {"name": "r²SCAN+U (U = 3 eV on W), with Bader's analysis of the density", "program": "our DFT code", "known_error": "In our tests on over 100 crystals, our DFT code's and VASP's mean charges of an element differed by 0.01 e in the median, and by about 0.3 e at most, in perchlorates, where our DFT code's match a calculation with all the electrons."}, "notes": ["Sites are numbered by element in the order of the structure's list, and are given only where an element's atoms differ by 0.05 e or more.", "A Bader charge is not an oxidation state: in a salt it's usually smaller, and in an alloy it also counts how the atoms share the space.", "Our own script averages the atoms' charges, and gives any maximum of the density on a bond between two like atoms of a non-metal or metalloid to those atoms.", "The values leave out spin–orbit coupling.", "The remaining notes are on the crystal's structure and ground state.", "The gap in r²SCAN+U may be too narrow, but a U on Mo or W can also open a gap in a crystal that is really a metal.", "The magnetic orders were compared without spin–orbit coupling, which is strong on W, and can change which is lowest.", "r²SCAN+U can choose the wrong magnetic order, or give one to a crystal that really has none.", "A U can give moments to a compound with one d electron that really has none, as it does the metal SrVO₃, and VO₂, whose ions really pair."], "caution": "The crystal's structure or ground state is in some doubt; see the notes after the results.", "structure": {"cell": {"a": 8.41, "b": 6.267, "c": 7.117, "beta": 114.77}, "sites": [["Ta", "4e", 0, 0.4714, 0.25], ["W", "4a", 0, 0, 0], ["O", "4e", 0, 0.1437, 0.25], ["O", "8f", 0.0148, 0.3159, 0.9545], ["O", "8f", 0.244, 0.0287, 0.6309]], "relaxed_in": "r²SCAN+U (U = 3 eV on W)", "starting_structure": "a calculated one from the Alexandria database"}, "values": {"mean_charges_e": {"Ta": 3.08, "W": 2.95, "O": -1.2}, "charges_of_unlike_sites_e": {"O1": -1.24, "O2": -1.23, "O3": -1.17}, "mean_basin_volumes_Å3": {"Ta": 9.1, "W": 10.1, "O": 13.2}}, "ground_state": {"method": "r²SCAN+U", "program": "our DFT code", "energy_above_hull_meV_per_atom": 29, "magnetic_order": "antiferromagnetic"}, "notes_on_the_results": {"notes": ["The remaining notes are on the crystal's structure and ground state.", "One compound that might be among its lowest competing phases, W₈O₂₁ (from the Materials Project, space group Pbam, with 116 atoms in its primitive cell), went uncalculated, so the energy above the hull may be too low."]}, "run_times": {"this_property": ["Our DFT code, r²SCAN+U single point with Bader charges (28 atoms, 120 k-points, spin-polarised): 47 s on 16 vCPUs (AMD EPYC)."]}}